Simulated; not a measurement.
{"formula": "CsRa2Cr2F11", "space_group": "I4/mmm", "property": "altermagnetism and spin splitting", "method": {"name": "r²SCAN+U (U = 1 eV on Cr)", "program": "dft", "known_error": "Its classing of a given order agreed with a second analysis for all 137 antiferromagnets in our tests, so it is as sure as the calculated order and structure."}, "notes": ["The values leave out spin–orbit coupling.", "The remaining notes are on the crystal's structure and ground state.", "Nearly all the compounds of Ra from which the hull is built are copies of like elements' compounds, so a missing competing phase is likelier than usual.", "In our tests on five chlorides and bromides, the gap in r²SCAN with a U was up to 1.5 eV too narrow. We have tested no fluoride, whose gap may be several eV too narrow.", "r²SCAN+U can choose the wrong magnetic order, or give one to a crystal that really has none."], "structure": {"cell": {"a": 6.133, "c": 15.37}, "sites": [["Cs", "2a", 0, 0, 0], ["Ra", "4d", 0, 0.5, 0.25], ["Cr", "4e", 0, 0, 0.3753], ["F", "2b", 0, 0, 0.5], ["F", "4e", 0, 0, 0.251], ["F", "16m", 0.2202, 0.2202, 0.3682]], "relaxed_in": "r²SCAN+U (U = 1 eV on Cr)", "starting_structure": "a guess, made by putting other elements into another crystal's structure, with its cell estimated from like compounds, by learned potentials and a fit to DFT's volumes"}, "values": {"is_altermagnet": false, "largest_spin_moment_within_a_sphere_μB": 2.4}, "ground_state": {"method": "r²SCAN+U", "program": "dft", "energy_above_hull_meV_per_atom": 0, "magnetic_order": "antiferromagnetic"}, "notes_on_the_results": {"notes": ["In the calculated order, spins are opposed in all of the Cr–Cr pairs at 3.83 Å. The real crystal's pattern can be another.", "It isn't an altermagnet, since an inversion takes one spin's atoms to the other's, which makes the two spins' bands the same at every k-point. None of the orders that were searched is one."]}}